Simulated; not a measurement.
{"formula": "Ca3Br5Cl", "space_group": "Cmmm", "property": "band gap", "method": {"name": "HSE06, without phonons or spin–orbit coupling, but for the values that name the coupling", "program": "dft"}, "structure": {"cell": {"a": 9.581, "b": 28.035, "c": 4.304}, "sites": [["Ca", "2a", 0, 0, 0], ["Ca", "2c", 0.5, 0, 0.5], ["Ca", "4i", 0, 0.3407, 0], ["Ca", "4j", 0, 0.1695, 0.5], ["Br", "4g", 0.3014, 0, 0], ["Br", "4j", 0, 0.0671, 0.5], ["Br", "4j", 0, 0.2715, 0.5], ["Br", "8p", 0.1997, 0.1661, 0], ["Cl", "4j", 0, 0.4018, 0.5]], "relaxed_in": "r²SCAN+rVV10", "starting_structure": "a calculated one from the Alexandria database"}, "values": {"band_gap_eV": 5.82, "gap_type": "direct", "valence_top_at": "Γ", "conduction_bottom_at": "Γ", "least_direct_gap_eV": 5.82, "band_gap_with_spin_orbit_eV": 5.8}, "ground_state": {"method": "r²SCAN+rVV10", "program": "dft", "energy_above_hull_meV_per_atom": 15, "band_gap_eV": 4.99, "magnetic_order": "none"}, "notes_on_the_results": {"notes": ["The gap with spin–orbit coupling is HSE06's, less the 0.02 eV that the coupling takes from the gap in r²SCAN on this structure."], "on_the_method": {"known_error": "In our tests on ten ionic halides to which it gave 4 to 6 eV, HSE06 was 1.1 to 2.6 eV narrower than the measured band gap."}}, "run_times": {"this_property": ["HSE06 single point with band energies (18 atoms, 15 k-points, bands at 5 k-points): 16 s on 16 vCPUs (AMD EPYC).", "r²SCAN single point, 2 runs (18 atoms): 16 s (18 k-points) and 38 s (72 k-points) on 4 vCPUs (Intel Xeon).", "r²SCAN single point with band energies (18 atoms, 18 k-points, bands at 36 k-points): 10 s on 16 vCPUs (AMD EPYC).", "r²SCAN single point with band energies (18 atoms, 18 k-points, bands at 4 k-points): 12 s on 4 vCPUs (Intel Xeon).", "r²SCAN+SOC single point with band energies (18 atoms, 18 k-points, with a search for the band edges over many further k-points): 65 s on 16 vCPUs (Intel Xeon).", "Together these used 29 vCPU-minutes.", "Of these, the runs added for a study of the band edges with spin–orbit coupling (methods run: r²SCAN, r²SCAN+SOC) used 24 vCPU-minutes.", "A calculation may also rest on runs that weren't added for it."]}}